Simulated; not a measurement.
{"formula": "Pb6B10O21", "space_group": "P-1", "property": "point defect", "of": {"defect": "interstitial H"}, "method": {"name": "r²SCAN supercell at one k-point, searched from several starting structures in PBEsol, corrected for its size, and set against HSE06's band edges", "program": "VASP 6.6.1, with our DFT code for the band edges and the permittivity, and pydefect 0.10.1 for the correction", "known_error": "Hydrogen's levels were 0.07 eV from measured ones on average in eight semiconductors, though in wide gaps it came out deep where a shallow state is also seen; formation energies were 0.5 eV off for Schottky and Frenkel pairs, nearly all in halides, and a like calculation of neutral oxygen vacancies was 0.8 eV off."}, "notes": ["Only its likeliest places were calculated, so a lower one may have been missed. Only the nearest neighbours are listed, so longer bonds may be left out. In such a compound of Pb, HSE06's gap may be too wide as well as too narrow, and the levels' depths err with it. The edges' error also passes into the formation energies of charged states, and of those with a shallow or localised carrier.", "The remaining notes are on the crystal's structure and ground state.", "The gap in r²SCAN is typically 20 to 30% too narrow, by our tests.", "With spin–orbit coupling a gap in r²SCAN is usually too narrow, so it needn't be nearer the real one than the gap without."], "caution": "Some of these results are doubtful; see the notes after them.", "structure": {"cell": {"a": 6.848, "b": 7.007, "c": 11.185, "alpha": 82.92, "beta": 78.3, "gamma": 61.16}, "sites": [["Pb", "2i", 0.0344, 0.7608, 0.5898], ["Pb", "2i", 0.241, 0.2638, 0.064], ["Pb", "2i", 0.3438, 0.1433, 0.6986], ["B", "2i", 0.1674, 0.5344, 0.2979], ["B", "2i", 0.2179, 0.869, 0.9451], ["B", "2i", 0.2768, 0.8255, 0.2415], ["B", "2i", 0.4444, 0.5672, 0.796], ["B", "2i", 0.4727, 0.3291, 0.4272], ["O", "1a", 0, 0, 0], ["O", "2i", 0.0312, 0.4816, 0.7112], ["O", "2i", 0.1135, 0.7674, 0.2938], ["O", "2i", 0.2328, 0.0375, 0.2379], ["O", "2i", 0.2455, 0.4286, 0.4179], ["O", "2i", 0.2604, 0.6828, 0.8919], ["O", "2i", 0.3519, 0.4227, 0.2002], ["O", "2i", 0.3717, 0.6641, 0.6739], ["O", "2i", 0.3737, 0.9359, 0.9455], ["O", "2i", 0.4475, 0.7778, 0.471], ["O", "2i", 0.4989, 0.6697, 0.2001]], "relaxed_in": "r²SCAN", "starting_structure": "a measured one from the Crystallography Open Database"}, "values": {"host_band_gap_eV": 4.36, "stable_charges": [1, -1], "transition_levels": [{"charges": "+1/-1", "above_valence_band_eV": 2.86, "below_conduction_band_eV": 1.5}], "formation_energy_with_fermi_level_at_valence_band_top_eV": {"+1": -1.23, "-1": 4.48}, "formation_energy_with_fermi_level_in_mid_gap_eV": 0.95, "growth_for_these_energies": {"favours_the_defect": "most", "chemical_potentials_from_elements_at_0_K_eV": {"H": -0.71}, "in_equilibrium_with": ["H₂ gas at 1000 K and 1 bar"]}}, "ground_state": {"method": "r²SCAN", "program": "our DFT code", "energy_above_hull_meV_per_atom": 1, "magnetic_order": "none"}, "notes_on_the_results": {"notes": ["Charges from +1 to −1 were calculated, in a supercell of 111 atoms whose images lie 11.9 Å apart. There, at one mean-value k-point, away from Γ, VASP relaxed twelve defect structures with PBEsol, and then, with r²SCAN, the best at each charge that the defect held. A relaxation stops, often at its first step in the second functional, once it is predicted to gain under 4 meV more in the first or 8 meV in the second, and that gain is counted. One that runs out of steps may have up to 50 meV left. The size correction (after Kumagai and Oba) uses a static permittivity taken as 10.6 to 19.3 by axis. In our DFT code's perturbation theory with r²SCAN a polar vibration is too near zero in frequency to fix the permittivity, and that vibration is taken as real and very soft.", "Aligned by the mean electrostatic potential, HSE06's valence-band top lies 0.52 eV below r²SCAN's, and its conduction-band bottom 0.23 eV above r²SCAN's, whose gap is 3.62 eV with the supercell's settings. These values leave out spin–orbit coupling, which narrows the ground state's gap by 0.22 eV. Unless it is said below, a deep level stays put while those edges move, so its depth changes by that edge's shift.", "The level (+1/−1) takes more than one electron at once (negative U), and there the charge 0 lies 0.28 eV higher with its electron self-trapped (and its self-interaction taken out).", "At a charge of +1, it has 1 O at 0.97 Å. At a charge of −1, it has 1 B at 1.29 Å, and one O atom has moved 0.9 Å away from it.", "The following capture's numbers are only for information, and aren't settled, since one of its two states is never stable. At a charge of 0 the defect can capture a hole from the valence-band top, which frees 3.14 eV. The atoms then move, by 10.8 amu^½ Å in mass-weighted distance, and give 1.32 eV to phonons, so the emission peaks at 1.82 eV. Of that relaxation, 0.33 eV is the correction for the cell's size, mostly for the ions' polarisation beyond it. The motion and its forces are only those within the cell. By the forces that set off that motion, the phonons' mean energy is 69 meV, and so the Huang–Rhys factor is 19. That makes the band 0.71 eV wide at half its height in the cold, and 0.76 eV at 300 K. The two states' parabolas cross 0.63 eV up, which is the classical barrier to capture without light. Any error in HSE06's gap passes into these energies. This capture is at the level (+1/0), 3.14 eV above the valence-band top and 1.22 eV below the conduction-band bottom. That isn't among the levels above, since the state at a charge of 0 misses being stable by 0.28 eV where it comes nearest. In that state the electron traps itself. 51% of its orbital is on one Pb, with 8% on another Pb and 7% on one O nearby. The first Pb's 4 bonds to O, of 2.20 to 2.60 Å, lengthen by between 0.08 and 0.60 Å. The Pb moves 0.42 Å relative to those neighbours.", "With the Fermi level at the valence-band top, the formation energy is 1.90 eV at a charge of 0. By these runs that charge is never stable.", "H₂ is taken as no richer than at 1000 K and 1 bar, and all else is at 0 K. Steam and hydrogen's other gaseous compounds are counted only as solids at 0 K, so in a crystal that hydrogen reduces easily the true formation energy is higher. With the Fermi level less than 1.23 eV above the valence-band top its energy is below zero, so it would form until it had pushed the Fermi level back."]}, "run_times": {"this_property": ["Our DFT code, r²SCAN single point (37 atoms, 24 k-points): 6 s on 16 vCPUs (AMD EPYC).", "Our DFT code, HSE06 single point with band energies (37 atoms, 18 k-points, bands at 3 k-points): 3.5 min on 16 vCPUs (AMD EPYC).", "Our DFT code, r²SCAN single point with band energies (37 atoms, 48 k-points, bands at 4 k-points): 16 s on 16 vCPUs (AMD EPYC).", "Our DFT code, r²SCAN DFPT Γ-point phonons, permittivity and Born charges with their ground state (37 atoms, 24 k-points, further k-points of its own for the field's response): 2.1 min on 16 vCPUs (Intel Xeon).", "pydefect, finite-size charge corrections, 17 runs: 2 to 5 s each on 4 vCPUs (AMD EPYC), summing to 44 s.", "Its runs, timed or not, include those on the perfect crystal, and any on an element, but not those behind its hull of competing phases."]}}